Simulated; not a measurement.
{"material": "anatase TiO₂ with 4 Sb for Ti and 1 Ti vacancy in 16 formula units, in the lowest arrangement found, stress-free", "wanted": "its permittivity, soft modes and gap, as a capacitor's dielectric", "series": ["anatase TiO₂ with 4 M for Ti and 1 Ti vacancy in 16 formula units, in the lowest arrangement found, stress-free: M changes", "anatase TiO₂ with n times 4 Sb for Ti and 1 Ti vacancy, in the lowest arrangement found, stress-free: the share changes"], "method": "Plane-wave PAW DFT in VASP 6.6.1 (a patched build, r10), at 0 K and without spin, in a neutral periodic cell, Ti₁₁Sb₄O₃₂. It has a cutoff of 600 eV, mostly the GW potentials, a correction for Pulay stress, and 4 k-points, moved a quarter of a step off Γ. The learned potential PET-MAD relaxed all 215 distinct arrangements of the added and missing atoms. It then searched for distortions from 222 shaken starts, and PBEsol relaxed its lowest 2 minima and went on from the lowest. The arrangements had two searches, of which the second and longer favoured symmetric ones, and replaced the first only if PBEsol put it 3 meV per formula unit lower. Each functional relaxed the atoms and the lattice itself, and went on downhill wherever a vibration at Γ was unstable, alone or with a strain, whose stiffness was taken from the learned potential. So only distortions with this cell's period were tried. Force constants are by central differences: along all 138 directions in PBEsol, and along the soft and polar ones (25 in r²SCAN+rVV10 and 31 in the LDA) in the others, with PBEsol's between the rest. Optical permittivities and Born charges are by perturbation theory, which VASP doesn't have for meta-GGAs. So each permittivity that is labelled r²SCAN+rVV10 has that functional's structure and forces, but PBEsol's optical part and Born charges on that structure. For fields of 1 MV/cm, the atoms are relaxed at fixed strain under the field's forces on their zero-field Born charges, with the symmetry that the field leaves. Gaps are on a finer mesh through Γ. A hybrid's is for the r²SCAN+rVV10 structure, as PBEsol's gap there plus the hybrid's change from it on a coarse mesh. The dielectric-dependent hybrid is PBE0 with its share of exact exchange set to 1 over PBEsol's mean optical permittivity there.", "definitions": "Permittivities are relative and at fixed strain, for one domain with classical ions at 0 K, and have no part from moving walls, hopping defects or carriers. a, b and c are the conventional axes of the ideal anatase structure, as this cell deforms them. Where it shears them, values along a, b and c are along the three perpendicular directions that lie nearest to them. A mean is a third of the trace. A numerical range is for every force constant being 0.1 eV/Å² stiffer or softer, and a permittivity is given as over a value where a direction that carries a dipole is too flat to resolve. The permittivity between two fields is the change in electric displacement over the change in field, each applied to the relaxed cell. An axis's soft mode is the lowest transverse vibration that gives at least a tenth of the ions' permittivity along it, or else the one that gives most. Where several give about a tenth, a slight change in the forces can change which that is. A negative frequency is an imaginary one. A polar distortion is one that allows a polarisation which the ions on their ideal sites wouldn't, and may be only a dopant's off-centring. Shifts are from the nearest ideal sites, less the anions' mean shift. Their polarisation has no part from the electrons, and includes that of the atoms that move around a dopant or vacancy, which isn't ferroelectricity. Space groups hold within 0.012 Å, and coordinations are Hoppe's effective ones. A cell's framework is the bonds of the cations on Ti's sites, up to 1.3 times each one's mean length. The cell counts as its phase while it keeps most of the ideal framework's bonds, gains few others, and keeps roughly its shape, so it may be tilted, distorted, or rebuilt around a dopant.", "known_errors": ["Against measurements, where the first method is judged by marks that were set beforehand. In these checks alone, a cell with any polar distortion counts as having a 1/ε of 0, since none of the measured crystals is ferroelectric.", "1/ε of rutile, anatase, SnO₂ and GeO₂ at room temperature, in r²SCAN+rVV10, PBEsol and the LDA: 7 values are off by a mean 27%, 31% and 21%, or with signs −23%, −31% and −19% (mark 20%). That misses.", "1/ε of rutile, titanates and BaZrO₃ under 50 K, in r²SCAN+rVV10, PBEsol and the LDA: 6 values are off by a mean 32%, 49% and 31%, or with signs −27%, −49% and −2.7% (mark 20%). That misses.", "1/ε between undoped oxides or their axes, in r²SCAN+rVV10, PBEsol and the LDA: 20 changes are off by 23%, 24% and 26% of their mean size (mark 50%); the sign is right in 20, 20 and 20 of 20 (mark 80%). That passes. Scored again afterwards, with each polar cell's own permittivity: 20 changes are off by 24%, 26% and 26% of their mean size; the sign is right in 20, 19 and 20 of 20.", "1/ε with doping or alloying, in rutile, perovskites and MgO, where Al in rutile has only a sign, in r²SCAN+rVV10, PBEsol and the LDA: 7 changes are off by 132%, 122% and 136% of their mean size (mark 50%); the sign is right in 8, 5 and 7 of 10 (mark 80%). That misses. Scored again afterwards, with each polar cell's own permittivity: 7 changes are off by 62%, 72% and 63% of their mean size; the sign is right in 8, 6 and 7 of 10.", "SrTiO₃'s permittivity between ±1 MV/cm at room temperature, from a fit that is probably extrapolated, and which of two directions in rutile a field lowers more, in r²SCAN+rVV10, PBEsol and the LDA: 1 value is off by 39%, 54% and 17%, or with signs 39%, 54% and 17% (mark 30%); the sign is right in 1, 1 and 1 of 1 (mark 100%). That misses.", "Undoped oxides' soft modes at room temperature, in r²SCAN+rVV10, PBEsol and the LDA: 11 values are off by a mean 17%, 27% and 15%, or with signs −14%, −27% and −9% (mark 15%). That misses.", "Undoped oxides' lattice constants at room temperature, in r²SCAN+rVV10, PBEsol and the LDA: 12 values are off by a mean 0.2%, 0.3% and 1.2%, or with signs −0.2%, −0.3% and −1.2% (mark 0.5%). That passes.", "Undoped oxides' optical permittivity, which for the first method is PBEsol's on its structure, in r²SCAN+rVV10, PBEsol and the LDA: 7 values are off by a mean 15%, 16% and 15%, or with signs 15%, 16% and 15% (mark 10%). That misses.", "Undoped oxides' gaps, mostly optical ones, in HSE06, the dielectric-dependent hybrid, r²SCAN+rVV10, PBEsol and the LDA: 18 values are off by a mean 8%, 6%, 29%, 42% and 40%, or with signs −2.6%, 3.0%, −29%, −42% and −40% (mark 10%); 11 changes are off by 38%, 20%, 38%, 48% and 43% of their mean size (mark 50%); the sign is right in 10, 11, 10, 9 and 10 of 11 (mark 80%). That passes.", "A ferroelectric cell's permittivity is that of one frozen domain. So a dopant or strain that makes it more polar can lower it here, and yet raise it at room temperature, by bringing the Curie point nearer. No such permittivity has a check against measurements.", "A finer k-mesh moved a soft mode's force constant by up to 0.1 eV/Å² in rutile, anatase and SrTiO₃, which is about 3% of a permittivity of 100, and 30% of one of 1,000. Equivalent axes can differ by as much. Four cases were repeated whole on finer meshes, which moved their gaps by under 1%.", "In the first 63 repeats in Quantum ESPRESSO, with other potentials, PBEsol's 1/ε differed by a median 3%. Soft crystals differed more: KTaO₃'s permittivity was about 330 here and 2,500 there, and BaO's 109 and 75.", "A doped cell is one arrangement, and not an average over them. So the arrangement, and the cell's shape, can decide the sign of a change, and of a trend with the share.", "The learned potential slightly favours polar forms. Of the first 135 cells that were searched again from another seed, two ended lower, by 1 and 4 meV per formula unit. "], "static_permittivity_along_a_b_c": {"r²SCAN+rVV10": [36.8, 29.0, 18.0], "PBEsol": [42.1, 32.1, 18.7], "LDA": [33.7, 27.9, 17.8]}, "mean_static_permittivity": {"r²SCAN+rVV10": 27.9, "PBEsol": 30.9, "LDA": 26.5}, "optical_permittivity_along_a_b_c": {"PBEsol on the r²SCAN+rVV10 structure": [5.59, 5.64, 5.42], "PBEsol": [5.58, 5.64, 5.43], "LDA": [5.59, 5.63, 5.43]}, "along a (the most polarisable axis in PBEsol)": {"static_permittivity's_numerical_range": {"r²SCAN+rVV10": [36.1, 37.6], "PBEsol": [41.0, 43.4], "LDA": [33.1, 34.3]}, "permittivity_between_fields_of_±1_MV_per_cm": {"r²SCAN+rVV10": 36.5, "PBEsol": 41.1, "LDA": 33.4}, "polarisation_gained_in_each_field_uC_per_cm2": {"r²SCAN+rVV10": [3.17, 3.11], "PBEsol": [3.62, 3.48], "LDA": [2.88, 2.86]}, "energy_stored_in_each_field_J_per_cm3": {"r²SCAN+rVV10": [1.58, 1.54], "PBEsol": [1.8, 1.71], "LDA": [1.43, 1.43]}}, "soft_mode_along_a_b_c_per_cm": {"r²SCAN+rVV10": [264, 155, 339], "PBEsol": [89, 144, 322], "LDA": [261, 157, 341]}, "its_share_of_the_ions'_permittivity": {"r²SCAN+rVV10": [0.16, 0.15, 0.29], "PBEsol": [0.13, 0.16, 0.11], "LDA": [0.17, 0.1, 0.21]}, "the_cell's_lowest_and_highest_optical_vibration_per_cm": {"PBEsol": [64, 931]}, "gap_eV": {"r²SCAN+rVV10": 2.95, "PBEsol": 2.56, "LDA": 2.57, "HSE06": 4.16, "dielectric-dependent hybrid": 4.24}, "dielectric-dependent_hybrid's_share_of_exact_exchange": 0.18, "space_group": {"r²SCAN+rVV10": "P1, whose arrangement is itself polar", "PBEsol": "P1, whose arrangement is itself polar", "LDA": "P1, whose arrangement is itself polar"}, "a_b_c_A": {"r²SCAN+rVV10": [3.839, 3.812, 9.604], "PBEsol": [3.84, 3.814, 9.669], "LDA": [3.807, 3.784, 9.579]}, "angles_deg": {"r²SCAN+rVV10": [90.0, 89.9, 90.0], "PBEsol": [90.0, 89.8, 90.0], "LDA": [90.0, 89.8, 90.0]}, "volume_per_formula_unit_A3": {"r²SCAN+rVV10": 35.13, "PBEsol": 35.41, "LDA": 34.5}, "mean_polar_shift_of_Ti_along_a_b_c_A": {"r²SCAN+rVV10": [-0.007, -0.009, 0.0], "PBEsol": [-0.007, -0.01, 0.0], "LDA": [-0.007, -0.009, 0.0]}, "polarisation_of_the_ions'_shifts_by_formal_charges_uC_per_cm2": {"r²SCAN+rVV10": 1.4, "PBEsol": 1.6, "LDA": 1.5}, "what_explains_them_in_r²SCAN+rVV10": {"by_element": {"Ti": {"mean_bond_A": 1.94, "shortest_bond_A": 1.743, "coordination": 5.7, "largest_shift_A": 0.22, "mean_PBEsol_born_charge_along_a_b_c_e": [5.78, 5.61, 5.27]}, "Sb": {"mean_bond_A": 1.971, "shortest_bond_A": 1.901, "coordination": 5.9, "largest_shift_A": 0.08, "mean_PBEsol_born_charge_along_a_b_c_e": [5.4, 5.95, 5.07]}, "O": {"largest_shift_A": 0.39, "mean_PBEsol_born_charge_along_a_b_c_e": [-2.66, -2.67, -2.44]}}, "framework's_bonds": {"ideal": 90, "lost": 0, "new": 0}, "valence_edge": {"over_the_mean_potential_at_the_oxygen_cores_eV": 122.43, "elements'_shares": {"O": 0.93, "Ti": 0.05}}, "conduction_edge": {"over_the_mean_potential_at_the_oxygen_cores_eV": 125.38, "elements'_shares": {"Ti": 0.91, "O": 0.08}}}, "changes": {"from": "anatase TiO₂, stress-free", "1000 over the mean static permittivity": {"r²SCAN+rVV10": 14.8, "PBEsol": 13.0, "LDA": 15.4, "methods_agree_on_the_sign": "yes"}, "the permittivity between fields of ±1 MV/cm along the most polarisable axis": {"r²SCAN+rVV10": -20.8, "PBEsol": -21.5, "LDA": -19.7, "methods_agree_on_the_sign": "yes"}, "the gap, in eV": {"r²SCAN+rVV10": 0.4, "PBEsol": 0.42, "LDA": 0.46, "HSE06": 0.47, "dielectric-dependent hybrid": 0.74, "methods_agree_on_the_sign": "yes"}}, "r²SCAN+rVV10_structure": {"cell_A": [[7.677, -0.001, 0.009], [-0.001, 7.623, 0.002], [0.012, 0.002, 9.604]], "fractional_positions": {"Ti": "0.9940 0.0050 0.9935; 0.2501 0.2438 0.4972; 0.0038 0.2525 0.2464; 0.2491 0.0004 0.7577; 0.9766 0.4976 0.9877; 0.2574 0.7565 0.4998; 0.5010 0.9987 0.9947; 0.5003 0.2442 0.2502; 0.7487 0.9980 0.7487; 0.7503 0.7377 0.5184; 0.5105 0.7547 0.2544", "Sb": "0.0018 0.7499 0.2498; 0.2467 0.4992 0.7543; 0.7516 0.2546 0.5073; 0.5021 0.5012 0.9952", "O": "0.0071 0.0030 0.2071; 0.2472 0.2446 0.7072; 0.0057 0.2470 0.4565; 0.2490 0.0075 0.9575; 0.2552 0.0005 0.5440; 0.9940 0.2480 0.0447; 0.2520 0.2476 0.2944; 0.0013 0.9963 0.7952; 0.0074 0.4970 0.2112; 0.2466 0.7547 0.7072; 0.0044 0.7551 0.4555; 0.2479 0.4943 0.9676; 0.2510 0.4998 0.5463; 0.0036 0.7530 0.0432; 0.2540 0.7516 0.2936; 0.0023 0.5007 0.7976; 0.4969 0.0012 0.2063; 0.7509 0.2349 0.7066; 0.4970 0.2516 0.4561; 0.7486 0.9995 0.9598; 0.7470 0.9988 0.5332; 0.5030 0.2466 0.0429; 0.7513 0.2433 0.2947; 0.4970 0.9951 0.7952; 0.4964 0.4996 0.2053; 0.7517 0.7606 0.7015; 0.4984 0.7509 0.4545; 0.7497 0.5053 0.9929; 0.7526 0.5039 0.5018; 0.4932 0.7549 0.0423; 0.7490 0.7570 0.2806; 0.4947 0.5019 0.7921"}}, "run_times": ["a search with the learned potential PET-MAD (47 atoms): 351 s on 16 vCPUs (Intel Xeon).", "a search with the learned potential PET-MAD (47 atoms): 522 s on 32 vCPUs (AMD EPYC).", "PBEsol relaxation in VASP, 3 runs (47 atoms): 247 to 598 s each on 32 vCPUs (AMD EPYC, Intel Xeon).", "PBEsol forces on displaced atoms in VASP, 11 runs (47 atoms): 1,635 to 4,036 s each on 32 vCPUs (AMD EPYC, Intel Xeon).", "r²SCAN+rVV10 relaxation in VASP (47 atoms): 1,841 s on 32 vCPUs (AMD EPYC).", "PBEsol permittivity and Born charges by perturbation theory in VASP, 2 runs (47 atoms): 2,563 to 2,969 s each on 32 vCPUs (AMD EPYC, Intel Xeon).", "r²SCAN+rVV10 forces on displaced atoms in VASP, 7 runs (47 atoms): 1,094 to 2,414 s each on 32 vCPUs (AMD EPYC).", "r²SCAN+rVV10 relaxation under constant forces in VASP, 2 runs (47 atoms): 808 to 1,187 s each on 32 vCPUs (AMD EPYC).", "r²SCAN+rVV10 levels on a fine mesh in VASP (47 atoms): 1,526 s on 32 vCPUs (AMD EPYC).", "PBEsol relaxation under constant forces in VASP, 2 runs (47 atoms): 214 to 437 s each on 32 vCPUs (AMD EPYC, Intel Xeon).", "PBEsol levels on a fine mesh in VASP, 2 runs (47 atoms): 829 to 1,050 s each on 32 vCPUs (AMD EPYC).", "LDA relaxation in VASP (47 atoms): 443 s on 32 vCPUs (AMD EPYC).", "LDA forces on displaced atoms in VASP, 7 runs (47 atoms): 196 to 1,852 s each on 32 vCPUs (AMD EPYC, Intel Xeon).", "LDA permittivity and Born charges by perturbation theory in VASP (47 atoms): 1,834 s on 32 vCPUs (AMD EPYC).", "LDA relaxation under constant forces in VASP, 2 runs (47 atoms): 184 to 392 s each on 32 vCPUs (Intel Xeon).", "LDA levels on a fine mesh in VASP (47 atoms): 803 s on 32 vCPUs (AMD EPYC).", "HSE06 single point in VASP (47 atoms): 1,574 s on 32 vCPUs (Intel Xeon).", "dielectric-dependent hybrid single point in VASP (47 atoms): 1,963 s on 32 vCPUs (AMD EPYC)."]}